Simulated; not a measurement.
{"defect": "a vacancy of O", "place": "0.1 Å into the amorphous SiO₂ from interface 2, amorphous La₂O₃ over amorphous SiO₂", "stack": "amorphous La₂O₃ on amorphous SiO₂", "series": ["the O vacancy in a stack of amorphous La₂O₃ on amorphous SiO₂, by its depth at interface 2, amorphous La₂O₃ over amorphous SiO₂"], "model": "The clean cell has 195 atoms and is 11.0 × 11.0 Å in the plane. It repeats 13 Å of amorphous La₂O₃ and 13 Å of amorphous SiO₂, with no vacuum. The periodic stack has 13 Å of amorphous La₂O₃ and 13 Å of amorphous SiO₂, with two abrupt interfaces and no hydrogen. Both glasses were melted and quenched together, with walls to keep their cations from mixing, on the learned potential NEP89, and then annealed on the learned potential PET-MAD, while a restraint kept the layers from polarising along the normal. This one was chosen from 8 that r²SCAN relaxed, by their energies, gaps, built-in fields and odd coordinations. r²SCAN aged it by keeping whichever of 280 local disturbances lowered it, and relaxed its atoms and its period at a fixed area. It is one model of many possible local structures.", "method": "Plane-wave PAW DFT in our DFT code, with waves that fade out about a cutoff of 510 eV and end at 561, the one k-point (¼, ¼, ¼) and 0.01 eV of Gaussian smearing. The meta-GGA r²SCAN and the screened hybrid HSE06 each relaxed all the atoms, at a fixed lattice. The learned potential PET-MAD, which knows no charge, relaxed 42 starts near this site and proposed 11 forms. Rough neutral single points, and then the relaxed states' orbitals, suggested which charges could be stable with the Fermi level between about -1.6 and 5.3 eV on HSE06's scale below. No charge past ±4 was tried, nor past ±2 in a cell that differs from the clean one only by an O atom or an added H. r²SCAN relaxed the likeliest forms, and some that were built by rule, with the charge +2, +1 or 0. In each charge that it held, it also relaxed any new form among the lowest two that another learned potential found from those forms and 32 or more distortions. That search had two rounds, whose starts and forms are counted together, repeats included. The second had more and other distortions, and handed up to twice as many forms to r²SCAN. HSE06 relaxed the lowest of them and further starts, with the charge +2, +1 or 0. Each charge's lowest state was then solved again, in every functional, with a free spin and a search for lower electronic states. A charge counts only if it stays at the defect. Its periodic images are removed by this study's own solution of Komsa and Pasquarello's model, with a Gaussian charge and a fitted dipole between layers of calculated permittivity, lined up at the far atoms. As a check, HSE06 relaxed each state again in a cell of twice the area, without that search. A layer's band edges are calculated apart, in the same functional on a k-mesh, and lined up by the potential at its inner atoms. They are the bulk material's, and lack a thin layer's confinement, though a monolayer's are those of the lone sheet. A crystal's have r²SCAN's shift from spin–orbit coupling, which nothing else has, and a glass's lie in the tails of its bands. No energy has vibrations or temperature.", "known_errors": "Against 10 measured levels of dangling bonds at Si and SiC under SiO₂, HSE06 was 0.58 eV off on average (28% of the gap). That failed our check, as it did no better between like cases than predicting no change. On Si its +1/0 levels were on average 0.31 eV too low (28%), and its 0/−1 levels 0.13 eV too high (12%). On SiC those of a C adatom over a second-layer C, which may not be the measured centre, were 2.01 eV too high (62%). Against 46 measured levels of main-group defects in bulk crystals, placed in the middle of such stacks' channels, HSE06 gave a value for 43, and was 0.13 eV off on average (7% of the gap). That missed our marks, but beat predicting no change between like cases. Against 24 measured levels of transition metals placed likewise, HSE06 was 0.18 eV off on average (13% of the gap). That passed our check. Against 9 measured levels in insulators, which are less surely assigned, HSE06 gave a value for 7, and was 0.54 eV off on average (8% of the insulator's calculated gap), mostly too low. That missed our marks, but beat predicting no change between like cases. Against 36 measured valence offsets at insulators, HSE06 was 0.73 eV off on average (36% of their size), mostly too low. That missed our marks, but beat predicting no change between like cases. HSE06's isotropic hyperfine couplings were a median of 22% from 9 measured ones. That missed our marks, but beat predicting no change between like cases. A 4×4 k-mesh moved r²SCAN's formation energies of seven defects by up to 0.03 eV (about 1%) in a stack on Si that is 12 Å wide, and a Si vacancy's by 0.18 eV (about 5%) in one of 11 Å. The search for forms had one round unless the method says two, and it can miss a lower one, above all in a glass. After one round, a harder search put some charge over 0.1 eV lower in r²SCAN in 18 of 70 random defects, by 0.55 eV on average (19% of those formation energies) and up to 1.3. After two, a third round did so in 8 of 50 others, by 0.47 eV on average (23% of those formation energies) and up to 1.0. A state with fewer than two unpaired electrons had our DFT code's light search for lower electronic states, and its standard one lowered none of 180 such states. In 139 defects, VASP's r²SCAN levels on the same structures differed by 0.02 eV on average (0.8% of the first layer's HSE06 gap).", "notes": ["In r²SCAN charge +2 lies 0.41 eV lower, by its relaxation alone, once the defect has moved to a site nearby, which isn't counted here.", "In HSE06 these atoms have left their sites in the clean stack, by up to 1.8 Å: in charge +2, La30, O56, O86, Si108 and O195. The energies and levels of such a charge include that rearrangement.", "In charge +2 the atoms ended in different forms in HSE06 and r²SCAN, so part of their difference is one of structure.", "In HSE06's charge +2 the stack has rebonded well beyond the defect, and an atom over 5 Å away has moved by over 1 Å. Its energy and levels include that rearrangement.", "In a cell of twice the area, charge 0 relaxed to other bonds, which is part of its change there.", "In HSE06's charge +2 and +1 the atoms that have moved or rebonded reach nearly or right across the cell, so that form may need its own periodic images. A cell of twice the area gave no check of it.", "The defect may have further levels in its own layer's wider gap, since a charge whose orbital lies in the bands of amorphous La₂O₃ can't be kept on it here."], "conventions": "Edges, levels and orbitals count from each functional's own valence edge of amorphous La₂O₃, where that layer comes nearest to the defect. A formation energy has the Fermi level there, and exchanges atoms with O₂ molecules. Atoms keep their numbers in the clean stack. The near atoms' places count from the defect's centre, with z across the layers. Each is at its periodic image nearest that, so a bond may cross the cell's edge. An IAO charge is an atom's charge in our DFT code's intrinsic atomic orbitals. A distortion includes any shift of whole layers against each other, which so small a cell can exaggerate.", "the_site_in_the_clean_stack_in_HSE06": {"atoms": [{"atom": "O188", "bonds_angstrom": ["Si 1.582", "La 2.478", "La 2.582"], "bond_angles_degrees": [89.4, 111.0, 122.4], "iao_charge": -0.86}], "distances_between_its_neighbours_angstrom": [3.38, 3.56, 3.68]}, "band_edges_eV": {"HSE06": {"amorphous La₂O₃": {"valence": 0.0, "conduction": 4.72}, "amorphous SiO₂": {"valence": -2.17, "conduction": 5.3}}, "HISS": {"amorphous La₂O₃": {"valence": 0.0, "conduction": 5.35}, "amorphous SiO₂": {"valence": -2.46, "conduction": 6.08}}, "TASK": {"amorphous La₂O₃": {"valence": 0.0, "conduction": 4.85}, "amorphous SiO₂": {"valence": -2.23, "conduction": 6.26}}, "r²SCAN": {"amorphous La₂O₃": {"valence": 0.0, "conduction": 3.73}, "amorphous SiO₂": {"valence": -2.04, "conduction": 4.32}}}, "lowest held charges as the Fermi level rises through the gap of amorphous La₂O₃": {"HSE06": ["+2", "0"], "HISS": ["+2", "0"], "TASK": ["+2", "0"], "r²SCAN": ["+2", "0"]}, "charge_transition_levels": [{"charges": "+2/+1", "eV": {"HSE06": 3.69, "HISS": 4.23, "TASK": 3.17, "r²SCAN": 2.85}, "against amorphous La₂O₃": {"in the gap": ["HSE06", "HISS", "TASK", "r²SCAN"]}, "in_HSE06": {"both_charges_can_be_the_lowest": false, "mass_weighted_distortion_angstrom_root_u": 32.1, "note": "The two charges differ in their bonds, so the distortion and any relaxation energy include that rebonding, which may have a barrier.", "from the edges of amorphous La₂O₃, eV": {"over_valence": 3.69, "under_conduction": 1.04}, "from the edges of amorphous SiO₂, eV": {"over_valence": 5.85, "under_conduction": 1.62}, "at the fixed atoms of charge +1": {"vertical_level_eV": -0.09, "relaxation_energy_eV": 3.77}}}, {"charges": "+2/0", "eV": {"HSE06": 3.15, "HISS": 3.7, "TASK": 2.73, "r²SCAN": 2.42}, "against amorphous La₂O₃": {"in the gap": ["HSE06", "HISS", "TASK", "r²SCAN"]}, "in_HSE06": {"both_charges_can_be_the_lowest": true, "mass_weighted_distortion_angstrom_root_u": 34.2, "note": "The two charges differ in their bonds, so the distortion and any relaxation energy include that rebonding, which may have a barrier.", "from the edges of amorphous La₂O₃, eV": {"over_valence": 3.15, "under_conduction": 1.57}, "from the edges of amorphous SiO₂, eV": {"over_valence": 5.32, "under_conduction": 2.15}}}, {"charges": "+1/0", "eV": {"HSE06": 2.62, "HISS": 3.18, "TASK": 2.29, "r²SCAN": 1.99}, "against amorphous La₂O₃": {"in the gap": ["HSE06", "HISS", "TASK", "r²SCAN"]}, "in_HSE06": {"both_charges_can_be_the_lowest": false, "mass_weighted_distortion_angstrom_root_u": 5.2, "from the edges of amorphous La₂O₃, eV": {"over_valence": 2.62, "under_conduction": 2.1}, "from the edges of amorphous SiO₂, eV": {"over_valence": 4.79, "under_conduction": 2.68}, "at the fixed atoms of charge +1": {"vertical_level_eV": 4.15, "relaxation_energy_eV": 1.53}, "at the fixed atoms of charge 0": {"vertical_level_eV": 1.05, "relaxation_energy_eV": 1.57}}}], "U = E(q+1) + E(q−1) − 2E(q), in eV, by q": {"+1": {"HSE06": -1.06, "HISS": -1.04, "TASK": -0.89, "r²SCAN": -0.86}}, "charge_states": [{"charge": "+2", "formation_energy_eV": {"HSE06": -1.13, "HISS": -1.83, "r²SCAN": 0.59}, "in_HSE06": {"net_spin_moment_mu_B": 0, "atoms": [{"atom": "Si108", "bonds_angstrom": {"O51": 1.611, "O176": 1.615, "O174": 1.654, "O86": 1.675}, "bond_angles_degrees": [105.2, 105.8, 107.3, 108.7, 109.2, 120.2], "iao_charge": 1.67, "iao_charge_in_the_clean_stack": 1.67}, {"atom": "La6", "bonds_angstrom": {"O137": 2.172, "O76": 2.395, "O39": 2.484, "O154": 2.535, "O53": 2.555, "O138": 3.045}, "iao_charge": 1.19, "iao_charge_in_the_clean_stack": 1.23}, {"atom": "La32", "bonds_angstrom": {"O139": 2.292, "O87": 2.35, "O76": 2.366, "O160": 2.497, "O53": 2.55, "O194": 2.737, "O159": 3.044}, "iao_charge": 1.15, "iao_charge_in_the_clean_stack": 1.2}, {"atom": "La8", "bonds_angstrom": {"O132": 2.269, "O153": 2.283, "O178": 2.374, "O81": 2.419, "O66": 2.484}, "iao_charge": 1.06, "iao_charge_in_the_clean_stack": 1.1}, {"atom": "O56", "bonds_angstrom": {"La30": 2.257, "La10": 2.322, "La22": 2.364}, "bond_angles_degrees": [100.6, 112.6, 128.5], "iao_charge": -0.7, "iao_charge_in_the_clean_stack": -0.73}, {"atom": "O195", "bonds_angstrom": {"La16": 2.327, "La22": 2.418, "La18": 2.445, "La3": 2.843}, "bond_angles_degrees": [92.0, 101.8, 105.1, 108.1, 118.0, 126.1], "iao_charge": -0.73, "iao_charge_in_the_clean_stack": -0.72}, {"atom": "La9", "bonds_angstrom": {"O193": 2.235, "O160": 2.299, "O52": 2.366, "O51": 2.507, "O83": 2.787, "O49": 3.007}, "iao_charge": 1.28, "iao_charge_in_the_clean_stack": 1.26}, {"atom": "O182", "bonds_angstrom": {"Si121": 1.623, "Si91": 1.643}, "bond_angles_degrees": [130.0], "iao_charge": -0.92, "iao_charge_in_the_clean_stack": -0.91}], "distances_across_the_defect_angstrom": {"La6–La32": 3.89, "Si108–La6": 4.89, "Si108–La32": 5.08}, "new_bonds_angstrom": {"La8–O81": 2.42, "La13–O184": 3.11, "La18–O55": 2.98, "La18–O195": 2.45, "La29–O87": 2.52, "La30–O53": 2.72, "La30–O191": 2.72, "La32–O194": 2.74, "La34–O62": 2.83, "O86–Si108": 1.67}, "broken_bonds_angstrom": {"La8–O56": 4.22, "La8–O195": 4.41, "La9–O182": 3.25, "La10–O195": 4.79, "La11–O58": 3.23, "La16–O87": 4.56, "La20–O178": 3.62, "La23–O81": 3.58, "La27–O55": 3.67, "La29–O137": 3.34, "La30–O51": 4.52, "La30–O83": 4.43, "La30–O174": 3.59, "La33–O81": 3.22}, "largest_move_of_a_host_atom_angstrom": {"within 5 Å": 1.62, "beyond": 1.84}, "included_correction_for_periodic_images_eV": -0.01, "near_atoms_angstrom": {"La6": [-2.1, 1.04, 1.14], "O53": [-0.3, 2.63, 0.28], "O76": [-0.21, 0.79, 2.59], "O51": [1.42, -2.06, 1.22], "La32": [1.71, 1.69, 1.54], "O160": [2.9, 0.26, -0.13], "O37": [-0.33, 1.85, -2.25], "O174": [0.29, -2.84, -1.06], "Si108": [0.4, -3.12, 0.57], "Si112": [0.14, 3.03, -1.22], "O154": [-3.18, -0.66, -0.4], "O176": [-1.13, -3.22, 1.1], "O159": [1.83, 3.06, -1.18], "La14": [1.2, -1.2, 3.55], "La9": [3.57, -1.94, -0.06], "O138": [-3.41, 1.61, -1.55], "O182": [2.03, -2.02, -2.92], "O39": [-3.27, -0.67, 2.52], "O139": [2.87, 0.39, 3.03], "Si91": [1.26, -3.32, -2.27], "O137": [-3.04, 2.39, 2.55], "O194": [4.12, 2.44, 0.48], "O86": [1.04, -4.65, 0.81], "O83": [2.5, -4.06, -1.51], "La16": [-1.64, 1.87, 4.44], "O87": [2.48, 3.28, 3.09], "O66": [-0.58, -1.37, 5.11], "La30": [-1.06, 5.23, 0.5], "O49": [5.43, 0.34, -0.7], "Si121": [3.1, -1.95, -4.13], "O56": [-0.66, 4.8, 2.68], "O193": [4.91, -1.98, 1.73], "O81": [1.76, -3.32, 4.28], "O52": [-5.42, -2.84, -0.9], "La10": [1.47, 5.47, 3.33], "O132": [-2.06, -3.93, 5.14], "La8": [0.04, -3.63, 5.95], "La22": [-2.74, 5.38, 3.63], "O195": [-2.5, 3.79, 5.44], "O178": [0.94, 5.2, 5.64], "La3": [-0.23, 4.04, 7.14], "La18": [-4.73, 3.06, 6.11], "O153": [0.22, -2.51, 7.93]}}, "higher_forms_without_the_electronic_search": {"HSE06": [{"eV_higher": 0.06, "net_spin_moment_mu_B": 0, "new_bonds_angstrom": {"La6–O176": 2.7, "La8–O81": 2.48, "La16–O56": 2.49, "La18–O55": 2.8, "La18–O195": 2.3, "La21–O50": 2.76, "La29–O87": 2.43, "La30–O53": 2.54, "La30–O137": 2.47, "La30–O191": 2.59, "La32–O194": 2.68, "La34–O62": 2.8, "O86–Si108": 1.63}, "broken_bonds_angstrom": {"La3–O195": 3.2, "La8–O56": 4.18, "La8–O195": 4.45, "La10–O195": 4.83, "La11–O58": 3.45, "La16–O87": 4.24, "La18–O58": 3.17, "La20–O178": 3.51, "La21–O86": 3.89, "La22–O137": 3.56, "La23–O81": 3.48, "La27–O55": 3.63, "La29–O137": 4.06, "La30–O51": 5.16, "La30–O83": 4.78, "La30–O174": 4.38, "La30–O176": 4.52}}], "r²SCAN": [{"eV_higher": 0.15, "net_spin_moment_mu_B": 0, "new_bonds_angstrom": {"La6–O176": 2.71, "La8–O81": 2.54, "La11–O195": 3.13, "La13–O184": 3.12, "La16–O56": 2.52, "La18–O55": 2.87, "La18–O195": 2.35, "La29–O87": 2.44, "La30–O53": 2.53, "La30–O137": 2.49, "La30–O191": 2.61, "La32–O194": 2.7, "O86–Si108": 1.64}, "broken_bonds_angstrom": {"La8–O56": 4.21, "La8–O195": 4.41, "La11–O58": 3.33, "La16–O87": 4.32, "La20–O178": 3.34, "La21–O86": 3.9, "La22–O137": 3.49, "La23–O81": 3.28, "La27–O55": 3.56, "La29–O137": 3.93, "La30–O51": 5.14, "La30–O83": 4.75, "La30–O174": 4.33, "La30–O176": 4.52}}, {"eV_higher": 0.74, "net_spin_moment_mu_B": 0, "new_bonds_angstrom": {"La8–O81": 2.45, "La9–O49": 2.78, "La13–O184": 3.07, "La18–O55": 2.95, "La18–O195": 2.52, "La29–O87": 2.53, "La30–O53": 2.8, "La30–O191": 3.04, "La32–O86": 2.57, "La32–O194": 2.76, "O83–Si108": 1.77}, "broken_bonds_angstrom": {"La8–O56": 3.86, "La8–O168": 3.41, "La8–O195": 4.47, "La9–O83": 3.54, "La16–O87": 4.76, "La20–O73": 3.38, "La20–O178": 3.37, "La22–O137": 3.21, "La23–O81": 3.37, "La27–O55": 3.62, "La30–O51": 4.28, "La30–O174": 4.3}}, {"eV_higher": 1.72, "net_spin_moment_mu_B": 0, "new_bonds_angstrom": {"La6–O176": 2.79, "La9–O49": 2.71, "La32–O86": 2.61}, "broken_bonds_angstrom": {"La8–O56": 3.4, "La9–O83": 3.27, "La30–O51": 3.64, "La30–O176": 3.81}}, {"eV_higher": 1.76, "net_spin_moment_mu_B": 0, "new_bonds_angstrom": {"La6–O176": 2.82, "La8–O81": 2.55, "La9–O49": 2.7, "La13–O184": 3.12, "La18–O55": 2.9, "La18–O195": 2.8, "La32–O86": 2.56, "La32–O194": 2.98}, "broken_bonds_angstrom": {"La8–O56": 3.34, "La8–O168": 3.37, "La8–O195": 4.15, "La9–O83": 3.31, "La16–O87": 3.25, "La20–O178": 3.2, "La27–O55": 3.61, "La30–O51": 3.66, "La30–O176": 3.8}}]}}, {"charge": "+1", "formation_energy_eV": {"HSE06": 2.56, "HISS": 2.39, "r²SCAN": 3.44}, "in_HSE06": {"net_spin_moment_mu_B": 1, "atoms": [{"atom": "Si108", "bonds_angstrom": {"O176": 1.603, "O51": 1.634, "O174": 1.67}, "bond_angles_degrees": [104.5, 106.0, 110.0], "iao_charge": 1.29, "iao_charge_in_the_clean_stack": 1.67}, {"atom": "La6", "bonds_angstrom": {"O137": 2.322, "O76": 2.328, "O53": 2.398, "O39": 2.472, "O154": 2.53}, "iao_charge": 1.18, "iao_charge_in_the_clean_stack": 1.23}, {"atom": "La32", "bonds_angstrom": {"O87": 2.287, "O53": 2.386, "O76": 2.423, "O139": 2.428, "O160": 2.625, "O86": 2.696, "O194": 2.979, "O159": 3.109}, "iao_charge": 1.17, "iao_charge_in_the_clean_stack": 1.2}, {"atom": "La8", "bonds_angstrom": {"O153": 2.293, "O132": 2.309, "O66": 2.389, "O178": 2.439, "O81": 2.602, "O56": 2.919}, "iao_charge": 1.09, "iao_charge_in_the_clean_stack": 1.1}, {"atom": "O168", "bonds_angstrom": {"La12": 2.335, "La3": 2.518, "La19": 2.606, "La11": 2.642}, "bond_angles_degrees": [91.1, 94.6, 100.8, 107.9, 120.7, 135.1], "iao_charge": -0.77, "iao_charge_in_the_clean_stack": -0.77}, {"atom": "O195", "bonds_angstrom": {"La16": 2.242, "La22": 2.37, "La3": 2.414}, "bond_angles_degrees": [102.1, 115.4, 139.3], "iao_charge": -0.71, "iao_charge_in_the_clean_stack": -0.72}, {"atom": "La10", "bonds_angstrom": {"O56": 2.293, "O87": 2.297, "O75": 2.394, "O86": 2.441, "O178": 2.488, "O81": 2.724}, "iao_charge": 1.05, "iao_charge_in_the_clean_stack": 1.1}, {"atom": "La19", "bonds_angstrom": {"O74": 2.376, "O184": 2.411, "O48": 2.428, "O153": 2.453, "O168": 2.606, "O131": 2.648}, "iao_charge": 1.19, "iao_charge_in_the_clean_stack": 1.16}], "distances_across_the_defect_angstrom": {"Si108–La6": 3.61, "La6–La32": 3.84, "Si108–La32": 4.31}, "new_bonds_angstrom": {"La8–O81": 2.6, "La9–O49": 2.92, "La19–O168": 2.61, "La32–O86": 2.7, "La32–O194": 2.98, "La34–O62": 2.63}, "broken_bonds_angstrom": {"La8–O168": 3.5, "La8–O195": 3.69, "La10–O195": 3.84, "La19–O177": 3.21, "La30–O51": 3.22}, "largest_move_of_a_host_atom_angstrom": {"within 5 Å": 0.51, "beyond": 0.55}, "hirshfeld_spins": {"Si108": 0.57, "O176": 0.09}, "hyperfine_couplings_MHz": [{"atom": "Si108", "isotope": "Si-29", "isotropic": -822.1, "principal_values": [-927.3, -770.1, -768.8]}, {"atom": "O174", "isotope": "O-17", "isotropic": -63.0, "principal_values": [-78.2, -55.7, -55.0]}, {"atom": "O176", "isotope": "O-17", "isotropic": -41.9, "principal_values": [-74.5, -26.2, -25.0]}, {"atom": "O51", "isotope": "O-17", "isotropic": -43.8, "principal_values": [-70.9, -30.7, -29.7]}], "localised_orbitals": [{"eV": 0.73, "spin": "up", "filling": 1.0, "share_on_the_near_atoms": 0.94, "largest_shares": {"Si108": 0.53, "O176": 0.12, "O51": 0.1}}, {"eV": 3.65, "spin": "down", "filling": 0.0, "share_on_the_near_atoms": 0.9, "largest_shares": {"Si108": 0.49, "O176": 0.09, "O51": 0.08}}], "included_correction_for_periodic_images_eV": 0.05, "near_atoms_angstrom": {"Si108": [-0.06, -1.72, 0.14], "O53": [-0.36, 2.43, 0.24], "O51": [1.36, -1.97, 0.89], "La6": [-2.13, 1.07, 1.12], "O76": [-0.3, 0.76, 2.52], "O176": [-1.26, -2.32, 1.02], "O160": [2.9, 0.43, -0.05], "O174": [-0.03, -2.68, -1.23], "La32": [1.57, 2.0, 1.58], "O37": [-0.54, 2.22, -2.32], "O154": [-3.29, -0.53, -0.46], "Si112": [-0.03, 3.23, -1.11], "La14": [1.38, -1.24, 3.37], "O159": [1.65, 3.24, -1.27], "La9": [3.55, -1.78, -0.2], "O182": [2.17, -2.29, -2.65], "O139": [2.84, 0.52, 3.02], "Si91": [1.11, -3.44, -2.13], "O39": [-3.46, -0.54, 2.43], "O137": [-3.0, 2.64, 2.59], "O87": [1.42, 2.98, 3.64], "O194": [4.18, 2.67, 0.32], "La16": [-1.24, 1.99, 4.42], "O86": [1.64, 4.67, 1.2], "O66": [-0.38, -1.47, 4.88], "O56": [-0.11, -4.78, 2.96], "O81": [2.35, -3.17, 4.23], "La10": [1.86, 5.23, 3.57], "O132": [-2.04, -3.77, 5.17], "O195": [-1.46, 4.1, 5.12], "La8": [0.22, -3.66, 5.64], "La22": [-2.3, -5.38, 3.5], "O75": [4.0, 5.35, 2.5], "O153": [0.29, -2.67, 7.71], "O178": [1.52, 5.31, 6.03], "La3": [-0.12, 4.12, 7.12], "La11": [-3.86, -4.48, 6.52], "O184": [-3.57, -2.4, 7.7], "O131": [-1.4, -0.28, 8.74], "La19": [-1.69, -2.89, 9.13], "O168": [-1.81, -5.24, 8.01], "La12": [-3.09, 4.38, 9.39], "O48": [-0.2, -1.91, 10.78], "O74": [-3.44, -4.08, 10.22]}}, "higher_forms_without_the_electronic_search": {"r²SCAN": [{"eV_higher": 0.29, "net_spin_moment_mu_B": 1, "new_bonds_angstrom": {"La6–O138": 2.91, "La6–O191": 3.1, "La8–O81": 2.51, "La13–O76": 3.1, "La13–O176": 2.65, "La14–O41": 2.69, "La32–O86": 2.68, "La32–O194": 2.81, "O76–Si108": 1.69}, "broken_bonds_angstrom": {"La8–O168": 3.41, "La8–O195": 3.85, "La13–O41": 4.28, "La19–O177": 3.21, "La20–O73": 3.73, "Si108–O174": 2.86}}, {"eV_higher": 0.6, "net_spin_moment_mu_B": 1, "new_bonds_angstrom": {"La6–O176": 2.62, "La8–O81": 2.47, "La9–O49": 2.8, "La13–O184": 3.13, "La18–O55": 2.86, "La18–O195": 2.69, "La30–O53": 3.12, "La32–O86": 2.49, "La32–O194": 2.96}, "broken_bonds_angstrom": {"La8–O56": 3.37, "La8–O168": 3.43, "La8–O195": 4.24, "La9–O83": 3.38, "La16–O87": 3.58, "La27–O55": 3.62, "La30–O51": 3.89, "La30–O174": 3.46, "La30–O176": 4.09}}]}}, {"charge": "0", "formation_energy_eV": {"HSE06": 5.18, "HISS": 5.58, "r²SCAN": 5.43}, "in_HSE06": {"net_spin_moment_mu_B": 0, "atoms": [{"atom": "Si108", "bonds_angstrom": {"O176": 1.677, "O51": 1.739, "O174": 1.77, "La6": 3.295}, "bond_angles_degrees": [80.2, 95.6, 96.1, 99.6, 127.4, 136.5], "iao_charge": 0.9, "iao_charge_in_the_clean_stack": 1.67}, {"atom": "La6", "bonds_angstrom": {"O76": 2.33, "O53": 2.402, "O137": 2.44, "O39": 2.506, "O154": 2.517, "Si108": 3.295}, "iao_charge": 1.15, "iao_charge_in_the_clean_stack": 1.23}, {"atom": "La32", "bonds_angstrom": {"O87": 2.278, "O53": 2.386, "O76": 2.418, "O139": 2.442, "O160": 2.616, "O86": 2.818, "O194": 2.958, "O159": 3.09}, "iao_charge": 1.17, "iao_charge_in_the_clean_stack": 1.2}, {"atom": "La8", "bonds_angstrom": {"O132": 2.313, "O153": 2.319, "O66": 2.378, "O178": 2.472, "O81": 2.586, "O56": 2.757}, "iao_charge": 1.08, "iao_charge_in_the_clean_stack": 1.1}, {"atom": "O168", "bonds_angstrom": {"La12": 2.315, "La3": 2.539, "La19": 2.603, "La11": 2.658}, "bond_angles_degrees": [90.9, 94.4, 101.8, 108.7, 119.6, 134.7], "iao_charge": -0.77, "iao_charge_in_the_clean_stack": -0.77}, {"atom": "O195", "bonds_angstrom": {"La16": 2.256, "La22": 2.359, "La3": 2.38}, "bond_angles_degrees": [103.5, 114.2, 140.4], "iao_charge": -0.71, "iao_charge_in_the_clean_stack": -0.72}, {"atom": "La10", "bonds_angstrom": {"O87": 2.271, "O56": 2.306, "O75": 2.389, "O86": 2.399, "O178": 2.523, "O81": 2.774}, "iao_charge": 1.05, "iao_charge_in_the_clean_stack": 1.1}, {"atom": "La19", "bonds_angstrom": {"O74": 2.381, "O184": 2.395, "O153": 2.437, "O48": 2.443, "O168": 2.603, "O131": 2.658}, "iao_charge": 1.18, "iao_charge_in_the_clean_stack": 1.16}], "distances_across_the_defect_angstrom": {"Si108–La6": 3.29, "La6–La32": 3.76, "Si108–La32": 4.14}, "new_bonds_angstrom": {"La8–O81": 2.59, "La19–O168": 2.6, "La32–O86": 2.82, "La32–O194": 2.96, "La34–O62": 2.65}, "broken_bonds_angstrom": {"La8–O168": 3.55, "La8–O195": 3.65, "La10–O195": 3.82, "La19–O177": 3.23}, "largest_move_of_a_host_atom_angstrom": {"within 5 Å": 0.49, "beyond": 0.57}, "localised_orbitals": [{"eV": 1.79, "spin": "both", "filling": 1.0, "share_on_the_near_atoms": 0.94, "largest_shares": {"Si108": 0.54, "O176": 0.1, "O51": 0.09}}], "included_correction_for_periodic_images_eV": 0.0, "near_atoms_angstrom": {"Si108": [-0.09, -1.54, 0.15], "La6": [-2.01, 0.98, 1.05], "O53": [-0.35, 2.54, 0.29], "O51": [1.34, -2.12, 0.95], "O76": [-0.27, 0.8, 2.59], "O176": [-1.26, -2.37, 1.02], "O174": [-0.03, -2.69, -1.2], "La32": [1.58, 1.98, 1.57], "O160": [2.98, 0.4, 0.01], "O37": [-0.53, 2.33, -2.28], "O154": [-3.28, -0.56, -0.49], "Si112": [-0.02, 3.34, -1.06], "La14": [1.37, -1.28, 3.32], "O159": [1.67, 3.29, -1.23], "La9": [3.45, -1.86, -0.16], "O182": [2.14, -2.24, -2.67], "Si91": [1.09, -3.4, -2.11], "O139": [2.84, 0.48, 3.03], "O39": [-3.44, -0.56, 2.42], "O137": [-2.97, 2.61, 2.59], "O87": [1.52, 3.0, 3.6], "O194": [4.18, 2.68, 0.35], "La16": [-1.31, 1.98, 4.38], "O66": [-0.38, -1.49, 4.87], "O86": [1.67, 4.77, 1.22], "O56": [-0.07, -4.7, 3.07], "O81": [2.4, -3.13, 4.3], "La10": [1.91, 5.24, 3.56], "O195": [-1.41, 4.12, 5.09], "La8": [0.23, -3.67, 5.6], "O132": [-2.04, -3.78, 5.19], "La22": [-2.26, -5.38, 3.49], "O75": [4.05, 5.35, 2.5], "O153": [0.28, -2.68, 7.7], "La3": [-0.11, 4.1, 7.08], "O178": [1.57, 5.3, 6.06], "La11": [-3.87, -4.51, 6.5], "O184": [-3.58, -2.42, 7.7], "O131": [-1.41, -0.29, 8.72], "La19": [-1.7, -2.91, 9.1], "O168": [-1.82, -5.27, 8.01], "La12": [-3.1, 4.36, 9.37], "O48": [-0.22, -1.91, 10.77], "O74": [-3.45, -4.08, 10.21]}}, "change of HSE06's formation energy in a cell of twice the area, eV": -0.01, "higher_forms_without_the_electronic_search": {"r²SCAN": [{"eV_higher": 0.68, "net_spin_moment_mu_B": 0, "new_bonds_angstrom": {"La6–O176": 2.37, "La8–O81": 2.38, "La9–O75": 2.77, "La11–O195": 3.01, "La13–O184": 3.05, "La18–O55": 2.78, "La18–O195": 2.54, "La29–O87": 2.52, "La32–O86": 2.42, "La32–O194": 2.66}, "broken_bonds_angstrom": {"La8–O56": 3.38, "La8–O168": 3.48, "La8–O195": 4.41, "La9–O83": 3.27, "La16–O87": 5.17, "La18–O58": 3.21, "La20–O73": 3.39, "La20–O178": 3.17, "La27–O55": 3.6, "La29–O75": 3.85, "La30–O51": 3.87, "La30–O174": 3.69, "La30–O176": 4.37}}, {"eV_higher": 0.75, "net_spin_moment_mu_B": 0, "new_bonds_angstrom": {"La6–O138": 2.95, "La6–O191": 3.05, "La8–O81": 2.58, "La13–O176": 2.52, "La14–O193": 2.74, "La32–O86": 2.82, "La32–O194": 2.81, "O76–Si108": 1.75}, "broken_bonds_angstrom": {"La8–O168": 3.4, "La8–O195": 3.68, "La13–O41": 3.32, "La19–O177": 3.18, "La20–O73": 3.45, "La26–O193": 3.94, "Si108–O174": 3.08}}]}}], "to_add_to_HSE06's_formation_energies_eV": {"with O from amorphous SiO₂ that is in equilibrium with the element Si": -4.29}, "agreement_of_the_functionals": {"formation_energies_of_one_sign": "2 of 3"}, "run_times": ["r²SCAN relaxation in our DFT code, 22 runs (194 to 195 atoms): 94 to 1,147 s each on 16 vCPUs (AMD EPYC, Intel Xeon, Intel Xeon 6975P-C).", "search of the defect's forms with the learned potential PET-MAD, 2 runs (194 atoms): 135 to 202 s each on 16 vCPUs (AMD EPYC).", "r²SCAN single point with a search for lower states in our DFT code, 4 runs (194 to 195 atoms): 114 to 300 s each on 16 vCPUs (AMD EPYC).", "r²SCAN rough single points on the proposed forms in our DFT code, 3 runs (194 atoms): 84 to 254 s each on 16 vCPUs (Intel Xeon).", "relaxations with a learned potential, and not DFT, 6 runs (194 atoms): 8 to 15 s each on one shared H100.", "HSE06 relaxation in our DFT code, 5 runs (194 to 195 atoms): 438 to 2,008 s each on 16 vCPUs (AMD EPYC, Intel Xeon, Intel Xeon 6975P-C).", "HSE06 single point with a search for lower states in our DFT code (195 atoms): 28 s on one H200.", "HSE06 single point with a search for lower states in our DFT code, 2 runs (194 atoms): 540 to 795 s each on 32 vCPUs (AMD EPYC 9755, Intel Xeon).", "HSE06 single point with a search for lower states in our DFT code, 4 runs (194 atoms): 32 to 97 s each on one H100.", "HISS single point with a search for lower states in our DFT code, 3 runs (194 atoms): 42 to 70 s each on one H100.", "HISS single point with a search for lower states in our DFT code (195 atoms): 43 s on one H200.", "TASK single point with a search for lower states in our DFT code, 4 runs (194 to 195 atoms): 116 to 449 s each on 16 vCPUs (AMD EPYC, Intel Xeon).", "HSE06 relaxation in our DFT code, 4 runs (389 to 390 atoms): 36 to 128 s each on one H100."]}